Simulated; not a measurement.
{"formula": "ZrP", "space_group": "P6_3/mmc", "property": "dilute substitutional solute", "of": {"solute": "Zn"}, "method": {"name": "r²SCAN supercell, relaxed in a fixed cell and corrected for its strain", "program": "dft", "known_error": "In pure non-magnetic metals, plain r²SCAN missed 22 measured heats of solution by 0.13 eV on average and up to 0.5, 32 changes of volume by 0.6 Å³ and up to 3.8, with transition metals' the worst, and 18 bindings with a vacancy by 0.07 eV and up to 0.2, and all three heats at saturation were 0.3 to 0.7 eV too high; no compound was checked."}, "notes": ["One atom of Zn took the place of one of Zr or P in a supercell of 56 atoms that repeats every 9.8 Å, and the atoms were relaxed in the fixed cell. Each of three unlike sites was calculated.", "An element's sites are numbered in the order in which the structure lists them."], "caution": "The crystal's structure or ground state is in some doubt; see the notes after the results.", "structure": {"cell": {"a": 3.71, "c": 12.558}, "sites": [["Zr", "4f", "1/3", "2/3", 0.616], ["P", "2a", 0, 0, 0], ["P", "2c", "1/3", "2/3", 0.25]], "relaxed_in": "r²SCAN", "starting_structure": "a calculated one from the Materials Project"}, "values": {"replaces": "Zr", "heat_of_solution_from_its_element_eV": 0.52, "chemical_potential_of_the_replaced_atom_for_that_heat_from_its_element_eV": -2.98, "replaces_at_saturation": "P", "site_at_saturation": ["P", "2a", 0, 0, 0], "heat_of_solution_at_saturation_eV": 0.94, "change_of_volume_Å3_per_solute_atom": -0.6, "strongest_binding_with_a_neighbouring_vacancy_that_is_not_rare_at_that_chemical_potential_eV": 0.78, "that_vacancy_is_of": "Zr"}, "ground_state": {"method": "r²SCAN", "program": "dft", "energy_above_hull_meV_per_atom": 0, "magnetic_order": "none"}, "notes_on_the_results": {"notes": ["Its heat of solution on Zr is 0.52 eV, counted from hcp Zn (space group P6_3/mmc). That is for the growth of the host that favours the solute most, with a chemical potential, counted from the element at 0 K, of −2.98 eV for Zr, in equilibrium with solid ZrP₂ from the Materials Project. The heat would be 0.73 eV on P1 and 0.78 eV on P2, in the growth that favours each. So those differences needn't be site preferences. The Zn prefers the site of Zr to that of P1 by 2.48 eV where the host is grown poorest in Zr, and the site of P1 to that of Zr by 2.06 eV where it is poorest in P. At saturation the heat on P1 is 0.94 eV, with chemical potentials, counted from the elements at 0 K, of −0.21 eV for Zn and −2.41 eV for P, in equilibrium with solid Zr₃P₂ (structure by analogy) and solid ZrZn₂ from the Materials Project. That heat depends on how stable solid Zr₃P₂ really is, for which only a predicted structure was used. The higher the heat at saturation, the less dissolves.", "With the Zn on Zr, relaxing moves the nearest atoms: 6 P by between 0.09 Å inwards and 0.04 Å outwards. The Zn ends 0.44 Å off the site, and as nearest neighbours has 6 P at 2.51 to 2.77 Å and 1 Zr at 2.91 Å. By the cell's stress and the host's bulk modulus, each atom of Zn would shrink the crystal by 0.6 Å³, or 3% of a mean atom's volume. This state has no moments, and no run started with one on the solute.", "On P1 the Zn would change the volume by +3.4 Å³, and has 6 Zr at 2.67 Å. On P2 it would change the volume by +3.7 Å³, and has 6 Zr at 2.79 Å.", "Its binding energy with a vacancy of Zr at 3.37 Å is 0.78 eV, so they attract. There the Zn, which is on Zr, moves 1.69 Å towards the empty site, which is 50% of the way. With other neighbours it is 0.92 eV for P1 at 2.59 Å, 0.79 eV for P2 at 2.72 Å, −0.14 eV for Zr at 3.71 Å and −0.28 eV for Zr at 3.62 Å. Each is counted from the solute and the vacancy in cells of their own, with every cell corrected for its strain. With the vacancy of P1 at 2.59 Å, the Zn has gone 35% of the way to that site, and the pair might part more easily by leaving it there. With the vacancy of P2 at 2.72 Å, the Zn has gone 45% of the way to that site, and the pair might part more easily by leaving it there. A lone vacancy takes 0.92 eV on Zr, 3.79 eV on P2 and 4.03 eV on P1, in the growth for which the heat of solution is given. A kind that takes over 0.3 eV more than the cheapest is rare, and its binding doesn't count.", "No site between the atoms was calculated. Each cell was relaxed again after the Zn, or a lone vacancy's neighbour, had been pushed 0.3 Å off its place, so that no symmetry could hold it. That gained no more than 0.02 eV. A lower form may still have been missed. Zero-point motion and the entropy of vibrations are left out.", "The remaining notes are on the crystal's structure and ground state.", "Learned potentials relaxed some other structures of this formula and put them higher, and DFT didn't calculate them, so one may still be lower."]}, "run_times": {"this_property": ["Choice of a supercell: 2 s on 16 vCPUs (AMD EPYC).", "r²SCAN single point, 3 runs (8 atoms, 1,260 k-points): 18 to 19 s each on 4 vCPUs (AMD EPYC), summing to 55 s.", "r²SCAN single point, 22 runs: from 29 s (56 atoms, 3×3×3 k-mesh, spin-polarised) to 4.0 min (55 atoms, 180 k-points) on 16 vCPUs (AMD EPYC), summing to 34 min.", "r²SCAN relaxation in a fixed cell, 33 runs (3×3×3 k-mesh): from 16 s (56 atoms, 4 steps) to 1.8 min (55 atoms, 9 steps) on 16 vCPUs (AMD EPYC), summing to 29 min.", "Together these used 17 vCPU-hours.", "Its runs, timed or not, include those on the perfect crystal, but not any shared ones behind its elements' energies and its competing phases."]}}